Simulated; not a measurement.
{"material": "amorphous SiO₂/largely crystalline HfO₂ with an oxide layer of 50% Ba and 50% Th", "family": "dipole layers between amorphous silica and largely crystalline hafnia", "design": {"dopant": "Ba", "codopant": "Th", "share": 50}, "added_cations_1e14_per_cm2": {"Ba": 3.63, "Th": 3.63}, "method": "Learned potentials made this structure. NEP89 quenched the two films, and PET-MAD relaxed them, and then, with every mass set to 25 u, melted the middle of the stack at 5000 K, held it at 3200 K for 4.5 ps, cooled it to 1400 K in 9 ps and then to 100 K, and relaxed it. r²SCAN at 500 eV (PAW, Γ point, dipole correction) then relaxed it for up to 12 steps, towards 0.12 eV/Å. Atoms tagged 0 stayed where the potentials put them, and those tagged 2 moved as one body. The undoped stacks' and crystalline oxides' values were calculated beforehand in the DFT code, with the same PAW files. A threshold shift is the vacuum step of a blank, which is the same stack with a layer of HfO₂, less this stack's.", "check_against_measurements": "This method missed its check: for six elements, differences between mean shifts were 0.32 V off, where 0.25 was allowed and predicting no change gives 0.44. That supports a large change's direction, and not its size. The other quantities are unchecked. No measured shift was compared for Ba. No measured shift was compared for Th.", "limits": "There is no silicon channel, gate metal or fixed charge, and the layer was put at the interface by hand. The potentials have no explicit long-range electrostatics. PET-MAD's energies favour large dipoles more than r²SCAN's do, so it probably exaggerates differences between layers. The slab's free faces can set its gap. The melt's height is fixed by an assumed volume for each oxide, which the added thickness mostly repeats.", "note": "This is one small glass. Its step scatters from glass to glass by 0.6 to 1.2 V, depending on the layer, so only the mean of many is a prediction. A state's shares are as the DFT code divides it among the atoms, and another division would give other shares.", "zero_of_the_shifts": "The blank only adds HfO₂ to HfO₂, which should shift nothing, yet its vacuum step lies 0.26 ± 0.05 V from that of the stack with no layer, for an unknown cause. So the zero of these shifts is unsure by about that much, and those from the blank were mostly more negative than the measured ones.", "threshold_shift_of_all_cells_V": {"mean": -1.018, "standard_error": 0.074, "cells": 128, "mean_from_the_stack_with_no_layer": -0.753}, "r2SCAN": {"vacuum_step_hafnia_less_silica_eV": -0.503, "slab_gap_eV": 4.034, "highest_filled_state_shares": {"O": 0.94, "Si": 0.0, "Hf": 0.03, "Th": 0.01, "Ba": 0.01}, "lowest_empty_state_shares": {"O": 0.64, "Si": 0.2, "Hf": 0.01, "Th": 0.06, "Ba": 0.09}, "threshold_shift_V": -0.998, "largest_force_left_eV_per_angstrom": 0.058, "dopants": {"Ba": {"effective_coordination_number": 5.43, "oxygen_bond_angstrom": 2.665, "share_of_its_oxygens_on_Si": 0.62, "share_of_its_oxygens_on_Hf": 0.43}, "Th": {"effective_coordination_number": 6.25, "oxygen_bond_angstrom": 2.342, "share_of_its_oxygens_on_Si": 0.35, "share_of_its_oxygens_on_Hf": 0.7}}, "Si_O_Si_bridges": 42, "oxygens_on_one_Si": 13, "O_O_bonds": 0}, "structure_from_the_learned_potentials": {"cell_angstrom": [10.5, 10.5, 30.0], "elements": "O Si O O O O Si O O O Si O O O Si O O Si O Si O Si O O O Si O Si Si O Si Si O O O O Si O O O O O Si O O O O O Si Si Si Si O O O O O O O O Si O O Si Si Si O O Si O Si O O Hf O Hf Hf Hf Hf O Hf O Hf Hf O O Hf O Hf O Hf O Hf O O Hf O O O Hf O Hf O O O O O O O O O O Hf O O O O O O O O O O O Hf Hf Hf O Hf O O Hf O O O O Hf O Hf O Hf O O O O O O Th O Ba O O O Ba Ba Th Th O O O O Th Ba O", "tags": "01010000100110100100010101110100001000111101111011010101101111101001001111221122122112121211222211111221222112212122211112221221111212111222212111111111111111111111", "positions_angstrom": [[2.121, 7.28, 5.369], [6.242, 8.683, 10.132], [10.264, 1.556, 8.104], [3.726, 3.328, 13.757], [2.691, 8.242, 7.858], [8.355, 8.876, 6.923], [4.831, 10.38, 6.253], [0.05, 10.174, 6.143], [5.844, 2.091, 12.471], [6.27, 8.581, 8.491], [0.687, 0.964, 6.88], [2.824, 8.714, 11.649], [8.654, 4.774, 13.998], [10.127, 7.461, 5.74], [2.261, 7.166, 11.342], [0.096, 8.623, 8.156], [5.405, 4.219, 6.519], [4.987, 5.83, 10.336], [1.073, 3.748, 7.709], [0.381, 2.865, 8.863], [3.674, 9.359, 5.674], [7.374, 3.961, 14.567], [3.021, 3.514, 5.846], [7.647, 8.977, 10.88], [0.8, 4.905, 5.385], [4.934, 3.487, 12.534], [1.697, 1.571, 14.689], [4.584, 10.407, 15.903], [0.868, 6.426, 5.953], [5.577, 4.688, 11.349], [1.425, 3.586, 6.133], [3.498, 0.993, 8.475], [4.831, 1.484, 5.778], [4.603, 10.494, 7.845], [5.135, 9.666, 10.858], [6.742, 6.724, 6.762], [9.913, 8.779, 6.694], [4.023, 2.496, 8.077], [3.18, 0.363, 9.868], [1.46, 2.899, 12.481], [7.352, 10.458, 13.04], [5.967, 4.306, 13.741], [6.857, 8.356, 7.005], [3.484, 6.212, 10.773], [1.529, 6.69, 12.674], [9.725, 3.648, 9.59], [9.785, 9.606, 12.368], [1.055, 6.288, 7.571], [2.413, 2.261, 11.326], [6.18, 7.767, 16.269], [1.317, 7.613, 8.461], [8.409, 10.22, 11.767], [0.813, 2.128, 5.73], [8.506, 1.007, 10.886], [2.126, 0.716, 7.623], [1.608, 2.374, 9.925], [1.556, 4.09, 14.951], [6.137, 9.443, 6.009], [7.511, 2.288, 14.45], [1.319, 7.332, 10.034], [3.579, 10.061, 11.187], [6.412, 7.085, 19.546], [3.825, 3.039, 11.274], [5.452, 5.758, 7.132], [6.541, 1.199, 13.678], [3.242, 7.932, 6.341], [4.287, 6.706, 6.525], [5.89, 7.164, 10.648], [4.372, 2.923, 6.534], [5.309, 5.519, 8.739], [2.123, 2.943, 13.977], [6.056, 7.348, 14.744], [7.586, 2.057, 20.287], [9.773, 8.346, 20.553], [2.597, 3.436, 22.61], [4.347, 4.85, 23.096], [4.552, 6.046, 19.312], [9.595, 3.212, 20.44], [4.347, 10.098, 23.109], [6.101, 5.962, 22.816], [5.956, 8.704, 20.553], [9.596, 3.432, 22.614], [0.847, 4.848, 23.096], [2.637, 8.476, 20.466], [2.892, 4.645, 18.858], [2.597, 0.71, 22.813], [0.869, 0.608, 19.24], [4.346, 8.724, 24.581], [2.192, 8.418, 16.961], [7.843, 3.475, 24.569], [4.174, 0.674, 19.031], [7.884, 4.529, 20.992], [9.598, 2.182, 24.198], [2.596, 8.684, 22.626], [4.343, 3.478, 24.567], [0.848, 10.096, 23.109], [0.863, 2.094, 20.75], [9.174, 6.816, 19.504], [0.847, 4.564, 20.82], [9.585, 9.399, 16.784], [7.861, 9.541, 20.934], [7.849, 4.848, 23.099], [0.846, 6.282, 24.627], [6.029, 10.201, 19.139], [4.348, 1.039, 24.626], [6.094, 3.438, 22.612], [6.094, 8.686, 22.626], [0.906, 9.826, 20.908], [9.96, 5.686, 16.647], [0.848, 1.038, 24.628], [0.85, 3.477, 24.567], [7.79, 7.858, 16.757], [2.597, 7.429, 24.205], [4.225, 9.932, 20.927], [7.852, 6.282, 24.63], [9.597, 0.705, 22.818], [6.099, 0.71, 22.816], [0.639, 8.376, 15.317], [4.527, 2.194, 20.291], [0.462, 8.001, 17.81], [2.656, 9.764, 18.806], [9.598, 5.96, 22.812], [9.595, 8.682, 22.624], [4.347, 6.283, 24.625], [6.163, 3.466, 20.532], [7.846, 10.096, 23.111], [6.097, 2.186, 24.196], [4.301, 7.383, 20.837], [2.578, 3.295, 20.406], [9.663, 1.691, 18.978], [8.158, 0.294, 17.207], [2.598, 2.187, 24.195], [2.978, 7.303, 18.668], [2.596, 5.962, 22.811], [9.559, 9.637, 19.042], [2.291, 6.531, 16.234], [7.971, 0.41, 19.156], [7.847, 1.037, 24.631], [9.599, 7.428, 24.205], [0.847, 8.724, 24.581], [6.099, 7.431, 24.207], [5.49, 6.578, 17.22], [7.842, 8.722, 24.583], [4.385, 4.694, 20.972], [4.478, 1.036, 17.071], [3.118, 9.724, 15.547], [7.174, 4.274, 16.148], [0.922, 10.114, 13.886], [5.916, 4.483, 18.814], [7.517, 2.866, 9.88], [2.84, 0.734, 12.123], [1.016, 7.291, 20.59], [9.556, 4.251, 18.742], [9.781, 2.353, 16.309], [7.389, 6.83, 12.9], [0.565, 6.071, 14.809], [7.825, 5.742, 17.996], [2.458, 1.864, 18.887], [5.37, 0.582, 14.63], [9.693, 0.009, 15.059], [0.669, 0.096, 17.235], [0.809, 5.864, 18.688], [4.36, 4.418, 16.192], [5.4, 9.165, 16.575]]}, "structure_after_r2SCAN": {"cell_angstrom": [10.5, 10.5, 30.0], "elements": "O Si O O O O Si O O O Si O O O Si O O Si O Si O Si O O O Si O Si Si O Si Si O O O O Si O O O O O Si O O O O O Si Si Si Si O O O O O O O O Si O O Si Si Si O O Si O Si O O Hf O Hf Hf Hf Hf O Hf O Hf Hf O O Hf O Hf O Hf O Hf O O Hf O O O Hf O Hf O O O O O O O O O O Hf O O O O O O O O O O O Hf Hf Hf O Hf O O Hf O O O O Hf O Hf O Hf O O O O O O Th O Ba O O O Ba Ba Th Th O O O O Th Ba O", "tags": "01010000100110100100010101110100001000111101111011010101101111101001001111221122122112121211222211111221222112212122211112221221111212111222212111111111111111111111", "positions_angstrom": [[2.121, 7.28, 5.369], [6.307, 8.677, 10.12], [10.264, 1.556, 8.104], [3.892, 3.236, 13.632], [2.691, 8.242, 7.858], [8.355, 8.876, 6.923], [4.831, 10.38, 6.253], [0.05, 10.174, 6.143], [6.024, 2.06, 12.258], [6.27, 8.581, 8.491], [0.687, 0.964, 6.88], [2.925, 8.729, 11.646], [8.819, 4.742, 13.815], [10.127, 7.461, 5.74], [2.357, 7.196, 11.309], [0.096, 8.623, 8.156], [5.405, 4.219, 6.519], [5.062, 5.838, 10.334], [1.073, 3.748, 7.709], [0.381, 2.865, 8.863], [3.674, 9.359, 5.674], [7.546, 3.921, 14.395], [3.021, 3.514, 5.846], [7.764, 8.952, 10.745], [0.8, 4.905, 5.385], [5.084, 3.437, 12.412], [1.805, 1.521, 14.514], [4.769, 10.359, 15.649], [0.868, 6.426, 5.953], [5.674, 4.662, 11.267], [1.425, 3.586, 6.133], [3.498, 0.993, 8.475], [4.831, 1.484, 5.778], [4.603, 10.494, 7.845], [5.229, 9.696, 10.836], [6.742, 6.724, 6.762], [9.913, 8.779, 6.694], [4.023, 2.496, 8.077], [3.169, 0.252, 9.81], [1.602, 2.995, 12.395], [7.56, 10.44, 12.851], [6.117, 4.229, 13.613], [6.857, 8.356, 7.005], [3.564, 6.231, 10.765], [1.616, 6.718, 12.622], [9.757, 3.676, 9.602], [9.962, 9.521, 12.152], [1.055, 6.288, 7.571], [2.511, 2.298, 11.25], [6.378, 7.718, 16.015], [1.317, 7.613, 8.461], [8.6, 10.18, 11.581], [0.813, 2.128, 5.73], [8.686, 0.948, 10.668], [2.126, 0.716, 7.623], [1.655, 2.354, 9.874], [1.763, 4.036, 14.903], [6.137, 9.443, 6.009], [7.706, 2.252, 14.232], [1.376, 7.351, 10.031], [3.671, 10.075, 11.157], [6.635, 7.054, 19.308], [3.952, 3.008, 11.137], [5.452, 5.758, 7.132], [6.73, 1.169, 13.468], [3.242, 7.932, 6.341], [4.287, 6.706, 6.525], [5.978, 7.16, 10.65], [4.372, 2.923, 6.534], [5.309, 5.519, 8.739], [2.282, 2.908, 13.886], [6.273, 7.303, 14.486], [7.802, 2.04, 20.017], [10.009, 8.324, 20.302], [2.83, 3.406, 22.353], [4.58, 4.821, 22.839], [4.774, 6.031, 19.082], [9.814, 3.169, 20.192], [4.58, 10.068, 22.852], [6.335, 5.933, 22.559], [6.185, 8.677, 20.3], [9.829, 3.403, 22.357], [1.08, 4.818, 22.839], [2.867, 8.452, 20.226], [3.112, 4.608, 18.623], [2.83, 0.681, 22.556], [1.097, 0.577, 18.974], [4.579, 8.694, 24.324], [2.406, 8.386, 16.761], [8.076, 3.445, 24.312], [4.404, 0.637, 18.779], [8.105, 4.506, 20.73], [9.831, 2.152, 23.941], [2.829, 8.655, 22.369], [4.577, 3.449, 24.31], [1.081, 10.066, 22.852], [1.094, 2.06, 20.491], [9.411, 6.797, 19.267], [1.081, 4.534, 20.576], [9.779, 9.338, 16.571], [8.092, 9.512, 20.679], [8.082, 4.818, 22.842], [1.08, 6.253, 24.37], [6.251, 10.159, 18.882], [4.581, 1.01, 24.369], [6.327, 3.408, 22.355], [6.328, 8.656, 22.369], [1.136, 9.802, 20.647], [10.125, 5.715, 16.506], [1.081, 1.008, 24.371], [1.083, 3.447, 24.31], [7.988, 7.814, 16.499], [2.831, 7.4, 23.948], [4.45, 9.91, 20.67], [8.086, 6.252, 24.372], [9.83, 0.675, 22.561], [6.332, 0.681, 22.558], [0.771, 8.309, 15.15], [4.759, 2.167, 20.028], [0.714, 7.991, 17.653], [2.892, 9.735, 18.549], [9.832, 5.931, 22.554], [9.828, 8.652, 22.368], [4.58, 6.254, 24.368], [6.384, 3.438, 20.284], [8.079, 10.066, 22.854], [6.331, 2.156, 23.94], [4.533, 7.362, 20.605], [2.817, 3.25, 20.154], [9.883, 1.649, 18.74], [8.355, 0.253, 16.975], [2.831, 2.157, 23.938], [3.21, 7.275, 18.444], [2.829, 5.933, 22.554], [9.774, 9.61, 18.788], [2.466, 6.492, 16.041], [8.191, 0.377, 18.915], [8.081, 1.007, 24.374], [9.832, 7.399, 23.948], [1.081, 8.694, 24.324], [6.332, 7.402, 23.95], [5.695, 6.55, 16.979], [8.076, 8.693, 24.326], [4.617, 4.67, 20.727], [4.678, 0.99, 16.813], [3.306, 9.678, 15.292], [7.389, 4.197, 15.98], [1.101, 10.03, 13.721], [6.126, 4.453, 18.567], [7.543, 2.809, 9.836], [2.95, 0.778, 12.054], [1.251, 7.265, 20.37], [9.796, 4.217, 18.514], [9.942, 2.28, 16.091], [7.738, 6.876, 12.729], [0.712, 6.013, 14.678], [8.034, 5.696, 17.794], [2.689, 1.827, 18.638], [5.53, 0.539, 14.367], [9.85, -0.07, 14.834], [0.88, 0.048, 16.978], [1.038, 5.832, 18.506], [4.537, 4.361, 16.047], [5.594, 9.119, 16.305]]}, "run_times": ["melt and quench of 2 cells with the learned potential PET-MAD, 64 runs (164 atoms): 2,105 to 6,146 s each on 4 vCPUs (AMD EPYC, Intel Xeon).", "r²SCAN relaxation, 128 runs (164 atoms): 163 to 2,644 s each on 16 vCPUs (AMD EPYC, Intel Xeon).", "HSE06 single point, 4 runs (164 atoms): 470 to 730 s each on 16 vCPUs (AMD EPYC, Intel Xeon)."]}